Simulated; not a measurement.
{"series": "Ta(CH3O)4* → Ta(CH3O)3* + CH3O*, on the clean faces of conductors", "what_changes": "the face", "about": "These values are gathered from the members' own records, and the series may have further members that aren't given here. A pair of members is compared in the methods that have both. The methods disagree on it if two put it in opposite orders, each by more than any stated margin, and it's otherwise too close to tell if one is within that margin. Signs are counted likewise. A percentage is null where the mean size is within the margin. Agreement between methods doesn't show that they're right.", "quantities": [{"quantity": "the reaction's energy, in eV", "methods_and_checks": ["Plane-wave PAW DFT. rev-vdW-DF2 made the structures and vibrations, from starts that learned potentials proposed, and r²SCAN+rVV10, optB88-vdW and RPBE are single points on those structures. optB88-vdW is close kin to rev-vdW-DF2, so their agreement shows little, and RPBE has no dispersion, so it binds large fragments too weakly. A star marks what is adsorbed. Each fragment is alone in its cell on a clean face, where a film that grows is crowded and rough. Energies are electronic, with no zero-point energy unless they say so. Against 9 binding energies of H, O and small molecules on Ru, Rh and Ir, derived from measurements, the mean absolute error was 0.33 eV (29% of the mean size) in rev-vdW-DF2, 0.49 (43%) in r²SCAN+rVV10, 0.33 (29%) in optB88-vdW and 0.29 (25%) in RPBE. In rev-vdW-DF2, all of them were too strong. RPBE's error is mostly that of NH₃ and two alkanes, which it binds too weakly or not at all. In rev-vdW-DF2, 7 differences between them of over 0.2 eV (0.61 on average) were 25% off, and 100% had the right sign. So rev-vdW-DF2 missed our pass mark (0.2 eV and 25%, with differences under 50% off and 85% right in sign). Trends between faces are barely tested. No measured case had a halogen, a precursor or a large ligand, or was on Mo or a compound. In all 26 whole reactions that were checked against tabulated enthalpies (of metal halides, carbonyls and RuO₄), all four methods put the way from the gaseous precursor to the film too far uphill, by a mean 1.6 to 1.9 eV a molecule (47% to 57% of the mean size). Their spread doesn't show this error, and how it's shared among the steps is unknown."], "members": [{"member": "Al₃Ta(110)", "rev-vdW-DF2": 0.37, "r²SCAN+rVV10": 0.45, "optB88-vdW": 0.36, "RPBE": 0.22}, {"member": "TaSi₂(10-12)", "note": "Ta(CH3O)3* moves an atom of the slab by 0.99 Å, so it doesn't simply lie on the face as that was cut.", "rev-vdW-DF2": -0.2, "r²SCAN+rVV10": -0.35, "optB88-vdW": -0.1, "RPBE": 0.24}, {"member": "ε-TaN(10-11)", "rev-vdW-DF2": -0.25, "r²SCAN+rVV10": -0.2, "optB88-vdW": -0.23, "RPBE": -0.29}], "agreement": {"margin": 0.05, "all methods but RPBE": {"on_each_member's_sign": {"agree": 3, "disagree": 0}, "on_each_pair's_order": {"agree": 2, "disagree": 1}}, "all methods": {"on_each_member's_sign": {"agree": 2, "disagree": 1}, "on_each_pair's_order": {"agree": 1, "disagree": 1, "too_close_to_tell": 1}}, "r²SCAN+rVV10 against rev-vdW-DF2": {"on_each_member's_sign": {"agree": 3, "disagree": 0}, "on_each_pair's_order": {"agree": 2, "disagree": 0, "too_close_to_tell": 1}, "mean_difference": -0.00667, "mean_absolute_difference_as_percent_of_the_mean_size": 34.1, "mean_absolute_difference_in_changes_between_members_as_percent_of_their_mean_size": 37.1}, "optB88-vdW against rev-vdW-DF2": {"on_each_member's_sign": {"agree": 3, "disagree": 0}, "on_each_pair's_order": {"agree": 2, "disagree": 0, "too_close_to_tell": 1}, "mean_difference": 0.0367, "mean_absolute_difference_as_percent_of_the_mean_size": 15.9, "mean_absolute_difference_in_changes_between_members_as_percent_of_their_mean_size": 17.7}, "RPBE against rev-vdW-DF2": {"on_each_member's_sign": {"agree": 2, "disagree": 1}, "on_each_pair's_order": {"agree": 1, "disagree": 0, "too_close_to_tell": 2}, "mean_difference": 0.0833, "mean_absolute_difference_as_percent_of_the_mean_size": 76.8, "mean_absolute_difference_in_changes_between_members_as_percent_of_their_mean_size": 95.2}}}, {"quantity": "the barrier, as the rise from the reactants to the highest of them, the top and the products, in eV", "methods_and_checks": ["Plane-wave PAW DFT. rev-vdW-DF2 made the structures and vibrations, from starts that learned potentials proposed, and r²SCAN+rVV10, optB88-vdW and RPBE are single points on those structures. optB88-vdW is close kin to rev-vdW-DF2, so their agreement shows little, and RPBE has no dispersion, so it binds large fragments too weakly. A star marks what is adsorbed. Each fragment is alone in its cell on a clean face, where a film that grows is crowded and rough. Energies are electronic, with no zero-point energy unless they say so. Against 15 barriers of small molecules on Ru, Rh, Ir and NiAl, derived from measurements (three are those of functionals that match molecular beams, one of them RPBE), the mean absolute error was 0.41 eV (46% of the mean size) in rev-vdW-DF2, 0.50 (55%) in r²SCAN+rVV10, 0.35 (39%) in optB88-vdW and 0.16 (18%) in RPBE. On average rev-vdW-DF2 put the 7 from the gas 0.56 eV (77%) too low, the 5 splittings on the surface 0.29 eV (31%) too low and the 3 recombinations 0.28 eV (22%) too high. In rev-vdW-DF2, 29 differences between them of over 0.2 eV (0.87 on average) were 58% off, and 86% had the right sign. So rev-vdW-DF2 missed our pass mark (0.2 eV and 25%, with differences under 50% off and 85% right in sign). RPBE met it. Trends between faces are barely tested. No measured case had a halogen, a precursor or a large ligand, or was on Mo or a silicide. In all 26 whole reactions that were checked against tabulated enthalpies (of metal halides, carbonyls and RuO₄), all four methods put the way from the gaseous precursor to the film too far uphill, by a mean 1.6 to 1.9 eV a molecule (47% to 57% of the mean size). Their spread doesn't show this error, and how it's shared among the steps is unknown."], "members": [{"member": "Al₃Ta(110)", "rev-vdW-DF2": 1.05, "r²SCAN+rVV10": 1.19, "optB88-vdW": 1.04, "RPBE": 0.64}, {"member": "TaSi₂(10-12)", "note": "Ta(CH3O)3* moves an atom of the slab by 0.99 Å, so it doesn't simply lie on the face as that was cut.", "rev-vdW-DF2": 0.69, "r²SCAN+rVV10": 0.72, "optB88-vdW": 0.73, "RPBE": 1.16}, {"member": "ε-TaN(10-11)", "rev-vdW-DF2": 0.67, "r²SCAN+rVV10": 0.72, "optB88-vdW": 0.67, "RPBE": 0.49}], "agreement": {"margin": 0.05, "all methods but RPBE": {"on_each_member's_sign": {"agree": 3, "disagree": 0}, "on_each_pair's_order": {"agree": 2, "disagree": 0, "too_close_to_tell": 1}}, "all methods": {"on_each_member's_sign": {"agree": 3, "disagree": 0}, "on_each_pair's_order": {"agree": 1, "disagree": 1, "too_close_to_tell": 1}}, "r²SCAN+rVV10 against rev-vdW-DF2": {"on_each_member's_sign": {"agree": 3, "disagree": 0}, "on_each_pair's_order": {"agree": 2, "disagree": 0, "too_close_to_tell": 1}, "mean_difference": 0.0733, "mean_absolute_difference_as_percent_of_the_mean_size": 9.1, "mean_absolute_difference_in_changes_between_members_as_percent_of_their_mean_size": 28.9}, "optB88-vdW against rev-vdW-DF2": {"on_each_member's_sign": {"agree": 3, "disagree": 0}, "on_each_pair's_order": {"agree": 2, "disagree": 0, "too_close_to_tell": 1}, "mean_difference": 0.01, "mean_absolute_difference_as_percent_of_the_mean_size": 2.1, "mean_absolute_difference_in_changes_between_members_as_percent_of_their_mean_size": 13.2}, "RPBE against rev-vdW-DF2": {"on_each_member's_sign": {"agree": 3, "disagree": 0}, "on_each_pair's_order": {"agree": 1, "disagree": 1, "too_close_to_tell": 1}, "mean_difference": -0.04, "mean_absolute_difference_as_percent_of_the_mean_size": 44.0, "mean_absolute_difference_in_changes_between_members_as_percent_of_their_mean_size": 231.6}}}]}